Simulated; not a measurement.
{"formula": "InGa3Sb4", "space_group": "P-43m", "property": "a calculation that gave no result", "of": {"calculation": "an absorption spectrum with spin–orbit coupling", "settings": {"gap": "HSE06", "wavelength": 589, "thickness": 500}}, "method": {"name": "an absorption spectrum with spin–orbit coupling, for the crystal as relaxed in r²SCAN+rVV10", "program": "dft"}, "notes": ["The remaining notes are on the crystal's structure and ground state.", "The ground state's two gaps alone don't show whether spin–orbit coupling has inverted the bands.", "With spin–orbit coupling a gap in r²SCAN+rVV10 is usually too narrow, unless the bands are inverted, so it needn't be nearer the real one than the gap without."], "caution": "The crystal's structure or ground state is in some doubt; see the notes after the results.", "structure": {"cell": {"a": 6.211}, "sites": [["In", "1a", 0, 0, 0], ["Ga", "3c", 0, 0.5, 0.5], ["Sb", "4e", 0.2583, 0.2583, 0.2583]], "relaxed_in": "r²SCAN+rVV10", "starting_structure": "an ordered model of a disordered alloy, made by putting other elements into a structure from the Materials Project or the Crystallography Open Database and relaxing it with the learned potential PET-OMat"}, "ground_state": {"method": "r²SCAN+rVV10", "program": "dft", "energy_above_hull_meV_per_atom": 14, "magnetic_order": "none"}, "notes_on_the_results": {"notes": ["With spin–orbit coupling r²SCAN's bands have no gap, against 0.20 eV without it, and a metal's spectrum with the coupling hasn't been set up here.", "The remaining notes are on the crystal's structure and ground state.", "In r²SCAN+rVV10, a gap as narrow as this crystal's is often half the real one, or less."]}, "run_times": {"this_calculation": ["r²SCAN single point, 2 runs (8 atoms): 6 s (54 k-points) and 9 s (256 k-points) on 4 vCPUs (AMD EPYC).", "r²SCAN single point with band energies, 3 runs (8 atoms, 5×5×5 k-mesh): from 7 s (bands at 2 k-points) to 12 s (bands at 36 k-points) on 4 vCPUs (AMD EPYC), summing to 27 s.", "r²SCAN+SOC single point with band energies (8 atoms, 54 k-points, with a search for the band edges over many further k-points): 10 s on 16 vCPUs (AMD EPYC).", "Together these used 5.5 vCPU-minutes."]}}